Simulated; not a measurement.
{"formula": "MgRhF6", "space_group": "C2/m", "property": "Bader charges", "method": {"name": "r²SCAN+rVV10, with Bader's analysis of the density", "program": "our DFT code", "known_error": "In our tests on over 100 crystals, our DFT code's and VASP's mean charges of an element differed by 0.01 e in the median, and by about 0.3 e at most, in perchlorates, where our DFT code's match a calculation with all the electrons."}, "notes": ["A Bader charge is not an oxidation state: in a salt it's usually smaller, and in an alloy it also counts how the atoms share the space.", "Our own script averages the atoms' charges, and gives any maximum of the density on a bond between two like atoms of a non-metal or metalloid to those atoms.", "The remaining notes are on the crystal's structure and ground state.", "Without a U, the gap in r²SCAN+rVV10 of a compound with moments on an open d shell can be several times too narrow.", "r²SCAN+rVV10 can choose the wrong magnetic order, or give one to a crystal that really has none."], "caution": "The crystal's structure or ground state is in some doubt; see the notes after the results.", "structure": {"cell": {"a": 4.914, "b": 8.176, "c": 4.915, "beta": 103.54}, "sites": [["Mg", "2a", 0, 0, 0], ["Rh", "2d", 0, 0.5, 0.5], ["F", "4i", 0.2491, 0, 0.7386], ["F", "8j", 0.2378, 0.3476, 0.7469]], "relaxed_in": "r²SCAN+rVV10", "starting_structure": "a calculated one from the Alexandria database"}, "values": {"mean_charges_e": {"Mg": 1.8, "Rh": 2.05, "F": -0.64}, "mean_basin_volumes_Å3": {"Mg": 4.6, "Rh": 10.5, "F": 13.5}}, "ground_state": {"method": "r²SCAN+rVV10", "program": "our DFT code", "energy_above_hull_meV_per_atom": 47, "magnetic_order": "ferromagnetic", "kind_of_order_is_decided_in_this_method": false}, "notes_on_the_results": {"notes": ["The remaining notes are on the crystal's structure and ground state.", "The crystal lies 47 meV per atom above another structure of this formula, one from the Materials Project in space group R-3.", "The magnetic order is undecided, since an order that lay near or below parallel spins in rougher runs has no final run on this structure.", "A distortion to a lower symmetry strains the crystal by up to 0.8% and shifts atoms by up to 0.01 Å, which is averaged out in the structure that is given.", "The ground state leaves out spin–orbit coupling, which is strong on Rh, and can change or remove the moments, and with them the order and any gap."]}, "run_times": {"this_property": ["Our DFT code, r²SCAN+rVV10 single point with Bader charges (16 atoms, 240 k-points, spin-polarised): 54 s on 16 vCPUs (AMD EPYC)."]}}